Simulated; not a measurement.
{"step": "H2* → 2 H*", "covered_by": "tmm*, 2 in the cell, or 2.0 a nm²", "abbreviations": {"tmm": "trimethylenemethane, C4H6"}, "face": "Ru(0001)", "about": "Part of a network of reactions for the thermal atomic layer deposition of Ru on itself. The slab was cut from the crystal at rev-vdW-DF2's lattice (a = 2.711, c = 4.276 Å), and is 6.4 Å thick, with its lowest 50% of atoms held. In rev-vdW-DF2's tests of this slab with Cl, CO and an adatom, a finer k-mesh than the energies' moved an energy of adsorption by up to 0.01 eV (0.5%), a wider cell (where the site was the same) by 0.01 eV (0.6%), and more held layers by 0.07 eV (3.3%), where the percentages are of those energies' mean size.", "method": "Plane-wave PAW DFT in our DFT code. rev-vdW-DF2 made the structures and vibrations, from starts that learned potentials proposed, and r²SCAN+rVV10, optB88-vdW and RPBE are single points on those structures. optB88-vdW is close kin to rev-vdW-DF2, so their agreement shows little. RPBE has no dispersion, so it binds large fragments too weakly, to the slab and to each other. A star marks what is adsorbed. Energies are electronic, with no zero-point energy unless they say so. PET-MAD ran with D3 dispersion. The slab is Ru64, with its lowest 32 atoms held, in a cell of 1.02 nm² by 22.5 Å, with a dipole correction. Its k-mesh is 2×2 shifted for structures and 3×3 shifted for energies, which are extrapolated from a Gaussian smearing of 0.2 eV. Each energy had a search for lower electronic states. rev-vdW-DF2's also tested for a magnet, and the other methods have spin only where it found one. In a bond or a structure the slab's atoms are marked (s) and the layer's (l), and z is from the slab's highest atom under the layer alone. Atoms count as bonded within 1.22 times the sum of their covalent radii plus 0.1 Å, and hollows of different stacking aren't told apart. Wavenumbers are with the slab held still, so by the reduced mass the stretch of a bond to one of its atoms is too low, by up to about half where that atom is much the lighter. The layer is held still too, so the stretch of a heavy atom's bond to one of its light atoms can be several times too low. The layer's copies are spectators, and whatever the equation names is added to them. Every structure has that same count, which stay whole on the slab but are arranged anew, and its energy is taken against the layer alone, as its own search arranged it, which needn't be the lowest way. What is added can squeeze the spectators into the rest of a small cell, which can cost more than on a wide face at this coverage. Only a metal atom that is added, bare or in a complex, may bond to spectators, and not if one of its ligands is their like. Any other bond to one counts as another species, and so as another step. Whether such a layer would form, or last at a process's temperature, isn't tested here. Each reactant and product is at its lowest found, in a cell of its own with the whole layer. But H2* was sought by landing the free molecule, so a lower form may lie behind a barrier. A path may pass through such a form, and the values still count from the given one.", "the_layer_alone_in_rev-vdW-DF2": {"copies_by_their_bonds": {"C to 1 Ru (×3)": 2}}, "search": "The learned potential PET-MAD began 18 scans and 40 guesses with the bonds half made, tried tops in 64 further arrangements of the spectators, and refined the lowest. DFT tried 3 of its lowest paths, and a lower one may exist. Moves between sites, of the spectators too, are taken to be faster than the step.", "known_errors": ["Against 15 barriers of small molecules on Ru, Rh, Ir and NiAl, derived from measurements (three are those of functionals that match molecular beams, one of them RPBE), the mean absolute error was 0.41 eV (46% of the mean size) in rev-vdW-DF2, 0.50 (55%) in r²SCAN+rVV10, 0.35 (39%) in optB88-vdW and 0.16 (18%) in RPBE. On average rev-vdW-DF2 put the 7 from the gas 0.56 eV (77%) too low, the 5 splittings on the surface 0.29 eV (31%) too low and the 3 recombinations 0.28 eV (22%) too high. In rev-vdW-DF2, 29 differences between them of over 0.2 eV (0.87 on average) were 58% off, and 86% had the right sign. So rev-vdW-DF2 missed our pass mark (0.2 eV and 25%, with differences under 50% off and 85% right in sign). RPBE met it. Trends between faces are barely tested. No measured case had a halogen, a precursor or a large ligand, or was on Mo or a silicide.", "That check is of clean faces. Among spectators only two values were checked, water's binding among O on Ru and CO's barrier to burning among O on Rh (with 0.44 of a layer, against the measured 0.5), and the mean absolute error was 0.18 eV (20% of the mean size) in rev-vdW-DF2, 0.33 (37%) in r²SCAN+rVV10, 0.18 (21%) in optB88-vdW and 0.27 (30%) in RPBE. These are too few for a pass.", "A lower arrangement may exist. A fragment that is no step's reactant has seldom had such a start.", "Of 161 random states and tops on covered faces, a search twice as long from another seed found one lower by over 0.1 eV for 29 (18%), by 1.12 eV at most, and only a higher one for 25. It found one for 1 of the 2 that had none.", "In 14 random cases with no spin in the narrower cells, VASP's r²SCAN+rVV10 gave the saddles' heights over their two ends within 0.008 eV of this program's on average (1.0% of their mean size), and 0.04 eV at worst."], "outcome": "The top is a saddle that was converged on DFT's forces, with a negative curvature along its mode. DFT relaxations from its two sides gave the structures before and after it. Those could stop at 0.05 eV/Å, so either may be a shelf and no true minimum.", "top_above_the_reactants_eV": {"covered": {"rev-vdW-DF2": 0.01, "r²SCAN+rVV10": -0.01, "optB88-vdW": 0.01, "RPBE": 0.01, "range": "0.02 eV, of values near zero (0.02 eV without RPBE)"}, "clean": {"rev-vdW-DF2": 0.04, "r²SCAN+rVV10": 0.02, "optB88-vdW": 0.05, "RPBE": 0.04}}, "top_above_the_free_molecule_eV": {"covered": {"rev-vdW-DF2": -0.42, "r²SCAN+rVV10": -0.58, "optB88-vdW": -0.34, "RPBE": -0.18, "range": "0.40 eV, 105% of their mean size (0.24 eV without RPBE)", "signs": "agree"}, "clean": {"rev-vdW-DF2": -0.49, "r²SCAN+rVV10": -0.67, "optB88-vdW": -0.39, "RPBE": -0.25}}, "top_above_the_products_eV": {"covered": {"rev-vdW-DF2": 0.83, "r²SCAN+rVV10": 0.88, "optB88-vdW": 0.78, "RPBE": 0.74, "range": "0.14 eV, 17% of their mean size (0.10 eV without RPBE)"}, "clean": {"rev-vdW-DF2": 0.75, "r²SCAN+rVV10": 0.79, "optB88-vdW": 0.72, "RPBE": 0.7}}, "reaction_energy_eV": {"covered": {"rev-vdW-DF2": -0.82, "r²SCAN+rVV10": -0.89, "optB88-vdW": -0.77, "RPBE": -0.73, "range": "0.16 eV, 20% of their mean size (0.12 eV without RPBE)", "signs": "agree"}, "clean": {"rev-vdW-DF2": -0.71, "r²SCAN+rVV10": -0.77, "optB88-vdW": -0.67, "RPBE": -0.66}}, "rise_of_the_top_from_the_clean_face_eV": {"rev-vdW-DF2": 0.07, "r²SCAN+rVV10": 0.09, "optB88-vdW": 0.05, "RPBE": 0.06, "range": "0.04 eV, of values near zero (0.04 eV without RPBE)", "signs": "agree"}, "entrance": "PET-MAD pressed the molecule through the layer onto the slab and lifted it off in several ways, and DFT relaxed only the highest point of the lowest one or two, with the height of its centre held and springs that keep its bonds from stretching far, which can raise it. A point whose layer then moved by over 0.8 Å is passed over, so the easiest way in may be lower. It lay 3.9 Å from the slab, and at -0.06 eV against the free molecule in rev-vdW-DF2. So no clear barrier over the gas was seen, but the potential may hide one further in.", "rates": {"about": "By transition-state theory, at kT/h over the highest in free energy of the top and the two sides, with no tunnelling, diffusion or count of equivalent paths. Where two fragments meet, a constant is per site, and is to be multiplied by both coverages. The adsorbate's atoms vibrate harmonically on a rigid slab, with imaginary modes and those under 50 cm⁻¹ raised to that, which understates the entropy of what is loosely bound. They leave out the layer's own vibrations and the entropy of its arrangements.", "°C": [200, 300, 400], "forward": "In every method its free energy only falls, so it's at the theory's ceiling of kT/h, about 1e13 per s.", "backward": {"rev-vdW-DF2_zero_point_change_to_the_top_eV": -0.06, "rev-vdW-DF2_prefactor_over_the_top_at_300_°C_per_s": "9.5e+13", "log10_rate_constant_per_s": {"rev-vdW-DF2": [5.1, 6.8, 8.0], "r²SCAN+rVV10": [4.4, 6.2, 7.5], "optB88-vdW": [5.6, 7.2, 8.4], "RPBE": [6.0, 7.6, 8.7], "range": [1.6, 1.4, 1.2], "range_without_RPBE": [1.2, 1.0, 0.9]}}, "from_the_gas": {"about": "Of an ideal gas that is trapped at every collision, and then either leaves or takes this step, on 15 sites a nm². It assumes a free way to where the path begins, which may be a ready hole in the layer, so the real chance may be orders of magnitude lower.", "collisions_per_site_and_s_at_10_Pa": [57000.0, 52000.0, 48000.0], "log10_chance_per_collision_if_the_way_in_is_free": {"rev-vdW-DF2": [0.0, 0.0, 0.0], "r²SCAN+rVV10": [0.0, 0.0, 0.0], "optB88-vdW": [0.0, 0.0, 0.0], "RPBE": [-0.1, -0.1, -0.2], "range": [0.1, 0.1, 0.2], "range_without_RPBE": [0.0, 0.0, 0.0]}}}, "in_rev-vdW-DF2": {"apart": {"H2*": "H to 1 Ru (×2)", "H*": "H to 3 Ru"}, "along_the_path": {"before": {"eV_against_the_top_on_the_structures_mesh": -0.01, "parting_H1–H2_Å": 0.96, "bonded": "H to 1 Ru (×2)"}, "top": {"eV_against_the_top_on_the_structures_mesh": 0.0, "parting_H1–H2_Å": 1.11, "bonded": "H to 1 Ru (×2)"}, "after": {"eV_against_the_top_on_the_structures_mesh": -0.75, "parting_H1–H2_Å": 3.12, "bonded": "H to 3 Ru (×2)"}}, "at_the_top": {"bonds_to_the_slab_Å": {"H1–Ru(s)": [1.67], "H2–Ru(s)": [1.67]}, "bader_charge_e": -0.14, "bader_charges_e": {"H1": -0.07, "H2": -0.07}, "work_function_eV": {"the_layer_alone": 4.29, "with_it": 4.21}, "wavenumbers_cm-1": "620i 122 221 304 1838 1889", "to_the_nearest_spectators_Å": ["H1–C(l) 4.26", "H2–C(l) 4.29"], "structure_Å": "H1 0.00 0.00 1.64; H2 0.92 -0.62 1.65; Ru(s) 0.48 -0.33 0.07; C(l) -3.68 2.08 2.16; C(l) 4.63 -2.72 2.14"}}, "doubts": ["Some of these results are doubtful; see the notes after them."], "notes_on_the_results": {"doubts": ["On PET-MAD 9 of 40 starts of H2* on the clean face broke up, so it may split as it lands. Its state is only the lowest that stayed whole."]}, "run_times": ["a search for a fragment's layers with the learned potential PET-MAD (124 atoms): 1,843 s on 16 vCPUs (AMD EPYC).", "anneals by molecular dynamics, and relaxations with a learned potential, and not DFT (84 atoms): 95 s on one shared H100.", "relaxations with a learned potential, and not DFT (84 atoms): 2 s on one shared H100.", "rev-vdW-DF2 relaxation of a slab in our DFT code, 4 runs (84 atoms): 69 to 133 s each on 16 vCPUs (AMD EPYC).", "rev-vdW-DF2 single point on a slab in our DFT code, with a search for lower electronic states, 4 runs (84 to 86 atoms): 44 to 492 s each on 16 vCPUs (AMD EPYC, Intel Xeon).", "a search for a fragment's poses with the learned potential PET-MAD (66 atoms): 158 s on 16 vCPUs (AMD EPYC).", "a search for a step's saddles with the learned potential PET-MAD, 2 runs (66 to 86 atoms): 365 to 790 s each on 16 vCPUs (AMD EPYC).", "a search for a fragment's poses among spectators with the learned potential PET-MAD (86 atoms): 670 s on 16 vCPUs (Intel Xeon).", "rev-vdW-DF2 search for a saddle and its ends in our DFT code, with the learned potential PET-MAD choosing the steps (86 atoms): 1,713 s on 16 vCPUs (Intel Xeon).", "r²SCAN+rVV10 single point on a slab in our DFT code, with a search for lower electronic states, 2 runs (84 to 86 atoms): 140 to 323 s each on 16 vCPUs (AMD EPYC, Intel Xeon).", "optB88-vdW single point on a slab in our DFT code, with a search for lower electronic states, 2 runs (84 to 86 atoms): 50 to 174 s each on 16 vCPUs (AMD EPYC, Intel Xeon).", "RPBE single point on a slab in our DFT code, with a search for lower electronic states, 2 runs (84 to 86 atoms): 44 to 66 s each on 16 vCPUs (AMD EPYC, Intel Xeon).", "rev-vdW-DF2 force constants of an adsorbate by finite differences in our DFT code (86 atoms): 134 s on 16 vCPUs (AMD EPYC)."]}